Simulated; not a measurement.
{"formula": "Rb2NbSCl5", "space_group": "I4mm", "property": "spin–orbit splittings at the band edges", "method": {"name": "r²SCAN with spin–orbit coupling", "program": "dft", "known_error": "In our tests on 11 semiconductors with no atom heavier than tellurium, r²SCAN's split-off energies were typically 5% under the measured ones (in Carrier and Wei, arXiv:cond-mat/0403409), while its gaps are usually too narrow, and its spin splittings have had only one test against measurement (Sakano et al., arXiv:1205.3005)."}, "notes": ["The bands, and so the gap, were made self-consistent with spin–orbit coupling, with no atom moved.", "Coordinates of k are in the reciprocal axes of the conventional cell.", "The remaining notes are on the crystal's structure and ground state.", "The gap of a halide in r²SCAN+rVV10 is typically 25 to 35% too narrow, by our tests."], "values": {"r²SCAN_gap_without_the_coupling_eV": 2.06, "r²SCAN_gap_with_the_coupling_eV": 2.04, "valence_top_at": "Γ", "conduction_bottom_at": "zone-boundary point k = (0, 0, 1)", "valence_spin_splitting_meV": 0, "valence_spin_splitting_coefficient_α_eV_Å": "under 0.05", "conduction_spin_splitting_meV": 0, "conduction_spin_splitting_coefficient_α_eV_Å": "under 0.05"}, "structure": {"cell": {"a": 6.968, "c": 10.118}, "sites": [["Rb", "4b", 0, 0.5, 0], ["Nb", "2a", 0, 0, 0.2277], ["S", "2a", 0, 0, 0.011], ["Cl", "2a", 0, 0, 0.4854], ["Cl", "8c", 0.2433, 0.2433, 0.2533]], "relaxed_in": "r²SCAN+rVV10", "starting_structure": "a calculated one from the Alexandria database"}, "ground_state": {"method": "r²SCAN+rVV10", "program": "dft", "energy_above_hull_meV_per_atom": 0, "magnetic_order": "none"}, "notes_on_the_results": {"notes": ["Without the coupling, the valence edge at Γ has three levels within 142 meV. With it, the second pair of levels there lies 38 meV lower than the first, and the third 156 meV lower. The closest fit to one threefold level has a split-off energy of 50 meV. That doesn't count as a value, since the fit misses one of the levels by 8.0 meV.", "Without the coupling, the conduction edge isn't a threefold level that lies clear of the other bands, so it gets no split-off energy.", "Spins at the valence edge: the band's two branches lie within 1 meV of each other. Near Γ they have no splitting that is linear in k, or one with a coefficient under 0.05 eV Å.", "Spins at the conduction edge: the band's two branches lie within 1 meV of each other. Near the zone-boundary point k = (0, 0, 1) they have no splitting that is linear in k, or one with a coefficient under 0.05 eV Å. The fit gives about 0.012, which is too small to be resolved here."]}, "run_times": {"this_property": ["r²SCAN single point, 2 runs (9 atoms): 11 s (75 k-points) and 22 s (200 k-points) on 4 vCPUs (Intel Xeon).", "r²SCAN single point with band energies, 2 runs (9 atoms, 75 k-points): 14 s (bands at 11 k-points) and 25 s (bands at 42 k-points) on 4 vCPUs (Intel Xeon).", "r²SCAN+SOC single point with band energies (9 atoms, 75 k-points, with a search for the band edges over many further k-points): 27 s on 16 vCPUs (Intel Xeon).", "Together these used 12 vCPU-minutes."]}}